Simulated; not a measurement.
{"property": "adsorption energy", "adsorbate": "OH", "adsorbate_name": "hydroxyl radical", "adsorbate_formula": "HO", "surface": "bare Au(111)", "series": ["Adsorption of OHx on bare Au(111), changing the number of H", "Adsorption of the radicals CH3, NH2, OH and F on bare Au(111), changing the element", "Adsorption of OH on the close-packed faces of bare metals, changing the metal"], "definition": "The energy of the slab with one adsorbate, less those of the relaxed clean slab and the free adsorbate, so that a negative one means binding. It has no zero-point, thermal or spin–orbit term.", "method": "Plane-wave PAW DFT, with a dipole correction and Gaussian smearing of 0.2 eV, extrapolated to none. r²SCAN+rVV10 relaxed the slabs at a cutoff of 570 eV with a shifted 2×2 mesh, and their energies are single points with a shifted 4×4 mesh. rev-vdW-DF2, vdW-DF2 and RPBE each relaxed the lowest structure and its references again, with no search of its own (so a looser form may be lower in it) and with the slab scaled to its own lattice, at 510 eV (570 for vdW-DF2). The free adsorbate is in a box, at Γ with 0.01 eV of smearing. The DFT code's cutoffs are the middle of a smooth edge, and its single points have its search for lower electronic states. The slab's runs have no spin, and that with the adsorbate was tested for a magnetic state.", "slab": "The slab was cut from the bulk crystal, with 4 atomic layers. The lowest 2 are held at the bulk's places. Its cell has 64 Au, and one adsorbate on one side, which is 0.86 per nm².", "search": "The learned potential PET-MAD with D3 and another learned potential proposed poses from 208 starts and 24 further moves. DFT took a few steps in 8 trials, and went on to relax 4. The search was for the whole molecule, and didn't look for its reactions, whose products may lie much lower. Starts were put in contact, so a barrier may lie between the gas and a structure here.", "known_errors": "Against 21 measured energies of atoms, CH₃, CO and NO on late transition metals, most at a higher coverage than ours, r²SCAN+rVV10 failed our check. It missed them by 0.55 eV on average (23% of their mean), always binding too strongly, and changes between like cases by 0.14 eV (38%). The other methods' errors in the energies were 20% in rev-vdW-DF2, 8% in vdW-DF2 and 8% in RPBE. For CO and NO alone r²SCAN+rVV10's error was 51%, and it put CO on another site on 4 of 5 metals where it is measured on top. Against the RPA on its own structures, on Cu, Ru, Mo and TiN, r²SCAN+rVV10 bound molecules more strongly by 0.42 eV on average (44%, in 38 cases), and atoms and radicals by 0.45 eV (12%, in 17). rev-vdW-DF2 did so by 21% and 13%. In 70 random cases, two searches that were at least as thorough as this one differed by over 0.05 eV in five (by up to 1.2 eV, or about 50%), and in a sixth only one of them found a minimum with the molecule whole. So a lower structure is missed in a few per cent or more. In 25 cases, 1.3 to 2 times the area moved the energy by 0.02 eV on average (1%), and 0.19 at most. On ten metallic faces two more held layers moved CO's and O's energies by 0.06 eV on average (2%), and by 0.13 at most.", "notes": ["The slab lacks the real face's herringbone reconstruction."], "adsorption_energy_eV": {"r²SCAN+rVV10": -2.09, "rev-vdW-DF2": -2.16, "vdW-DF2": -2.2, "RPBE": -1.66}, "agreement": "The 4 functionals agree on the sign. They span 0.54 eV, or 26% of r²SCAN+rVV10's value.", "in_r²SCAN+rVV10": {"geometry": {"about": "A bond here is a distance within 0.4 Å of the sum of two covalent radii, or 0.3 Å with H.", "binding": "Its O is bonded to 3 Au of the surface, in a hollow with no atom of the next layer beneath it.", "bonds_to_the_surface": {"adsorbate O to surface Au": {"ang": [2.28, 2.29, 2.29], "bond_index_ICOBI": [0.18, 0.18, 0.18]}}, "height_of_its_lowest_O_over_the_outermost_Au_ang": 1.25, "its_most_changed_bonds_free_and_adsorbed_ang": {"O–H": [[0.973, 0.965]]}, "largest_move_in_the_slab_but_for_H_ang": {"Au": 0.25}, "shortest_distance_to_its_periodic_images_ang": 11.6}, "parts_of_the_energy_eV": {"straining_the_slab": 0.36, "straining_the_adsorbate": 0.01, "joining_the_two_in_those_shapes": -2.46}, "rVV10's_term_within_the_whole_eV": -0.16, "bader_charges_e": {"net_on_the_adsorbate's_atoms": -0.5, "at_its_closest_bonds_before_and_after": {"adsorbate O": [-0.56, -1.08], "surface Au": [-0.03, 0.12]}}, "dipole_of_the_free_adsorbate_debye": 1.64, "work_function_clean_and_covered_eV": [5.26, 4.96], "d_band_centre_of_the_clean_site_from_the_fermi_level_eV": {"Au": -3.66}, "moments_muB": {"free_adsorbate": 1.0, "clean_slab": 0.0, "slab_with_the_adsorbate": 0.0, "of_which_on_the_adsorbate_by_hirshfeld": 0.0}, "vibrations": {"about": "Harmonic and unscaled. The slab is fixed. Modes against the surface are rough, and those under 100 cm⁻¹ aren't listed.", "free_per_cm": [3716], "adsorbed_per_cm": [3758, 545, 544, 292, 201, 194], "change_of_zero_point_energy_on_adsorption_eV": 0.11}, "other_relaxed_structures": [{"binding": "Its O is bonded to 2 Au of the surface.", "closest_bonds": ["adsorbate O to surface Au, 2.23 Å", "adsorbate O to surface Au, 2.24 Å"], "energy_from_the_same_zero_eV": -1.96}, {"binding": "Its O is bonded to 3 Au of the surface, in a hollow with an atom of the next layer beneath it.", "closest_bonds": ["adsorbate O to surface Au, 2.32 Å", "adsorbate O to surface Au, 2.32 Å"], "energy_from_the_same_zero_eV": -1.89}], "structure": {"about": "In Å, from the slab's nearest atom, with z along the outward normal.", "cell_ang": [[11.597, 0.0, 0.0], [-5.799, 10.044, 0.0], [0.0, 0.0, 24.0]], "adsorbate": ["O -1.65 -0.97 1.25", "H -1.65 -0.97 2.21"], "nearest_atoms_of_the_slab": ["Au 0.00 0.00 0.00", "Au -1.66 -2.88 0.00", "Au -3.31 -0.01 0.00", "Au -1.65 2.43 -0.05", "Au -4.59 -2.66 -0.05", "Au 1.29 -2.66 -0.05", "Au -1.64 0.68 -2.33", "Au -3.07 -1.80 -2.33", "Au -0.21 -1.80 -2.33", "Au 2.76 -0.14 0.01"]}}, "as_the_other_functionals_relaxed_it": {"rev-vdW-DF2": {"lattice_longer_by_percent": 0.8, "bond_from_its_O_to_Au_ang": 2.3}, "vdW-DF2": {"lattice_longer_by_percent": 6.2, "bond_from_its_O_to_Au_ang": 2.37}, "RPBE": {"lattice_longer_by_percent": 2.4, "bond_from_its_O_to_Au_ang": 2.34}}, "orbital_levels_from_the_vacuum_eV": {"about": "An empty level within 1.2 eV of the vacuum is left out.", "r²SCAN+rVV10": {"free_adsorbate": {"highest_filled": -7.69, "lowest_empty": -5.34}}}, "runs_below": "They are those on the slab with its adsorbate, and any that ran out of memory. The references' had like inputs, and are left out with their warnings. The first steps were stopped after six on purpose, which the DFT code can call a failure.", "run_times": ["relaxations with a learned potential, and not DFT (66 atoms): 16 s on one shared H100.", "search for poses with the learned potential PET-MAD-S 1.6.0 and D3 (66 atoms): 447 s on 16 vCPUs (AMD EPYC).", "r²SCAN+rVV10 first steps from several poses in the DFT code, 2 runs (66 atoms): 925 to 2,160 s each on 8 vCPUs (Intel Xeon).", "r²SCAN+rVV10 relaxation (66 atoms): 322 s on 8 vCPUs (AMD EPYC).", "r²SCAN+rVV10 forces at displaced structures, for vibrations, in the DFT code (66 atoms): 808 s on 8 vCPUs (AMD EPYC).", "r²SCAN+rVV10 single point (66 atoms): 515 s on 32 vCPUs (AMD EPYC).", "r²SCAN+rVV10 single point, 2 runs (66 atoms): 222 to 400 s each on 16 vCPUs (AMD EPYC).", "rev-vdW-DF2 relaxation (66 atoms): 71 s on 8 vCPUs (AMD EPYC).", "rev-vdW-DF2 single point (66 atoms): 86 s on 16 vCPUs (Intel Xeon).", "vdW-DF2 relaxation (66 atoms): 146 s on 8 vCPUs (AMD EPYC).", "vdW-DF2 single point (66 atoms): 102 s on 16 vCPUs (AMD EPYC).", "RPBE relaxation (66 atoms): 82 s on 8 vCPUs (AMD EPYC).", "RPBE single point (66 atoms): 67 s on 16 vCPUs (AMD EPYC)."]}